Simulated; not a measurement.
{"material": "P4₁2₁2 Ti₅Si₄(101) on Fm-3m Ir(110)", "family": "joints between two conductors", "design": {"substrate": "Ir", "film": "Ti5Si4", "fit": 1}, "method": "One abrupt interface between two stoichiometric slabs in vacuum, at 0 K, with the film strained to the substrate. Indices are on the axes of each space group's standard setting. Each crystal was relaxed beforehand in r²SCAN+rVV10 in VASP. The learned potential PET-MAD ranked its faces and endings, and with D3 chose the arrangement, and but for magnetic metals and some other magnets set the film's thinning and inner displacements and each slab's far face, which DFT holds as they are. r²SCAN+rVV10 in our DFT code (PAW, 480 eV, dipole correction) relaxed up to 6 Å on each side of the interface, and the same atoms of each slab alone, for up to three pairs of endings. The values are those of the pair with the highest work of separation less the cost of its two cuts, which is the potential's less what the bare slabs gain in DFT.", "check_against_measurements": {"summary": "The works were compared with published values for 30 pairs. The 6 pairs of solid elements, whose values rest on estimated surface energies, were 0.27 J/m² off (root mean square), but the 24 of a metal on a carbide, nitride or boride, mostly measured as liquid drops and then raised by 28% (the median by which the solid metals' calculated surface energies exceed their liquids' measured surface tensions), were 1.3 J/m² too high on average, and their differences hardly beat predicting none (1.15 against 1.26 J/m²). The work functions of 41 faces, nearly all of elements, were 0.31 eV off, and 0.11 eV too low on average. Works between other compounds, and the distance, are unchecked. About a fifth of the library was added after this comparison: most of its magnets, ordered alloys and semimetals, every crystal of over 24 atoms, and those with Pr, Nd or a noble gas.", "properties": {"work of separation": {"bar": "missed, with an error in a change of 1.18 J/m², against a bar of 0.45 and 1.44 for predicting no change", "least_change_taken_as_resolved": "1.45 J/m²"}, "contact potential": {"bar": "missed, with an error in a change of 0.41 eV, against a bar of 0.30 and 0.82 for predicting no change", "least_change_taken_as_resolved": "0.45 eV"}}}, "warnings": ["Only those faces of Ti₅Si₄ that have small cells were tried, so it may have one of lower energy.", "Nothing tests how far the two crystals would react in time, or whether this interface could be grown. Other faces, endings or oxygen contents can give very different values."], "substrate": {"formula": "Ir", "space_group": "Fm-3m", "lattice_lengths_A": [3.833, 3.833, 3.833], "face": "(110)", "cells_in_the_ending": 1, "outer_planes_before_relaxing": "Ir, Ir at 1.4 Å, Ir at 2.7 Å", "bare_work_function_eV": 5.05}, "film": {"formula": "Ti5Si4", "space_group": "P4_12_12", "lattice_lengths_A": [6.679, 6.679, 12.144], "face": "(101)", "cells_in_the_ending": 1, "outer_planes_before_relaxing": "TiSi, Si at 0.4 Å, Ti₂Si at 0.9 Å, Ti₄ at 1.4 Å (the cut goes through a plane of TiSi₄, and leaves it partly filled, with TiSi)", "on_the_relaxed_bare_face": "each element's outermost atom lies at a depth of 0.0 Å for Si and 0.7 Å for Ti", "note": "The lattice lengths are the unstrained crystal's, and the bare levels the strained film's.", "bare_work_function_eV": 4.47}, "fit": "1 cell of Ti₅Si₄(101) on 9 of Ir(110), with [010] along [1-11], in 93.5 Å² and 153 atoms; the film is strained by +1.6% and −0.6% in the plane and −0.2% along its normal", "values": {"work_of_separation_J_per_m2": 5.79, "shortest_distance_across_A": 2.31, "contact_potential_eV": -0.58}, "standard_errors": {"work_of_separation_J_per_m2": 0.11, "contact_potential_eV": 0.14, "shortest_distance_across_A": 0.04}, "definitions": {"work_of_separation_J_per_m2": "The energy to part the interface into two relaxed slabs, with the film still strained.", "shortest_distance_across_A": "The shortest distance between an atom of the substrate and one of the film.", "contact_potential_eV": "The film's work function less the substrate's, on the bare faces that join.", "standard_errors": "Rough allowances for tied endings, a field in a slab, charge in r²SCAN's bands or a semimetal's gap on the k-mesh. They aren't statistical, and leave out the method's own error."}, "search": ["the learned potential PET-MAD, with D3's dispersion, relaxed 48 placings of 3 pairs of endings, and has a work of separation of 5.75 J/m² for this one", "Ti₅Si₄ ends, before relaxing and in one cell of its face, in TiSi, Si at 0.4 Å, Ti₂Si at 0.9 Å, Ti₄ at 1.4 Å (the cut goes through a plane of TiSi₄, and leaves it partly filled, with TiSi)", "Ti₅Si₄ is chiral, and the search may have laid it in either hand"], "other_endings": ["in the same DFT with Ti₅Si₄ ending in Si₃, TiSi at 0.5 Å, Ti₂Si at 1.0 Å, Ti₄ at 1.6 Å (the cut goes through a plane of Si₄, and leaves it partly filled, with Si₃), which ranks 0.08 J/m² behind: contact potential −0.30 eV and work of separation 5.71 J/m², with a bare work function of 4.75 eV for Ti₅Si₄ and Si–Ir nearest across (its joined cell's furthest atom, of Si, moved 1.96 Å; less sure, for a rearranged joined cell)", "in the same DFT with Ti₅Si₄ ending in Si₂, TiSi at 0.4 Å, Ti₂Si at 0.9 Å, Ti₄ at 1.5 Å (the cut goes through a plane of Si₄, and leaves it partly filled, with Si₂), which ranks 0.16 J/m² behind: contact potential −0.40 eV and work of separation 5.57 J/m², with a bare work function of 4.65 eV for Ti₅Si₄ and Si–Ir nearest across (its joined cell's furthest atom, of Si, moved 0.98 Å)", "another pair of endings ties with the first, in this ranking or in the potential's alone, so its values could have come first"], "bonding": "shortest distance across 2.31 Å (Si–Ir, the film's atom first); contacts within 1.17 times their covalent radii and 0.7 Å of both atoms' shortest: Si–Ir 18.2 per nm² at 2.31–2.84 Å, Ti–Ir 27.8 per nm² at 2.36–2.97 Å", "structure": {"cell_A": [[-5.42, 3.833, 0.0], [-8.13, -11.498, 0.0], [0.0, 0.0, 35.84]], "symbols": "Ir Ir Ir Ir Ir Ir Ir Ir Ir Ir Ir Ir Ir Ir Ir Ir Ir Ir Ir Ir Ir Ir Ir Ir Ir Ir Ir Ir Ir Ir Ir Ir Ir Ir Ir Ir Ir Ir Ir Ir Ir Ir Ir Ir Ir Ir Ir Ir Ir Ir Ir Ir Ir Ir Ir Ir Ir Ir Ir Ir Ir Ir Ir Ir Ir Ir Ir Ir Ir Ir Ir Ir Ir Ir Ir Ir Ir Ir Ir Ir Ir Si Si Si Ti Si Ti Ti Si Ti Ti Ti Ti Ti Ti Si Si Si Ti Si Si Ti Si Si Si Ti Ti Ti Ti Ti Ti Si Ti Ti Si Ti Si Si Si Si Ti Si Ti Ti Si Ti Ti Ti Ti Ti Ti Si Si Si Ti Si Si Ti Si Si Si Ti Ti Ti Ti Ti Ti Si Ti Ti Si Ti Si", "substrate_atoms": 81, "positions_from_the_learned_potential_A": [[-10.84, -7.67, 6.52], [-9.48, -5.75, 7.72], [-10.84, -7.67, 9.12], [-9.48, -5.75, 10.5], [-10.84, -7.67, 11.82], [-9.48, -5.74, 13.16], [-10.84, -7.65, 14.56], [-9.5, -5.77, 15.86], [-10.84, -7.64, 17.39], [-8.13, -7.67, 6.52], [-6.77, -5.75, 7.72], [-8.13, -7.67, 9.12], [-6.77, -5.75, 10.5], [-8.13, -7.67, 11.82], [-6.78, -5.75, 13.19], [-8.12, -7.65, 14.59], [-6.74, -5.73, 15.97], [-8.09, -7.53, 17.36], [-8.13, -3.83, 6.52], [-6.77, -1.92, 7.72], [-8.13, -3.83, 9.12], [-6.77, -1.92, 10.5], [-8.13, -3.83, 11.82], [-6.77, -1.92, 13.2], [-8.12, -3.85, 14.55], [-6.77, -1.92, 15.96], [-8.14, -3.83, 17.25], [-10.84, -3.83, 6.52], [-9.48, -1.92, 7.72], [-10.84, -3.83, 9.12], [-9.48, -1.92, 10.5], [-5.42, -7.67, 11.82], [-9.49, -1.93, 13.2], [-5.42, -7.65, 14.62], [-9.46, -1.91, 15.94], [-5.37, -7.56, 17.46], [-5.42, -3.83, 6.52], [-4.06, -1.92, 7.72], [-5.42, -3.83, 9.12], [-4.06, -1.92, 10.5], [-5.42, -3.83, 11.82], [-4.07, -1.93, 13.16], [-5.41, -3.85, 14.59], [-4.04, -2.01, 15.9], [-5.39, -3.87, 17.41], [-5.42, -0.0, 6.52], [-4.06, 1.92, 7.72], [-5.42, -0.0, 9.12], [-4.06, 1.92, 10.5], [-5.42, -0.0, 11.82], [-4.06, 1.92, 13.12], [-5.43, -0.02, 14.56], [-4.09, 1.94, 15.76], [-5.49, 0.06, 17.26], [-8.13, -0.0, 6.52], [-6.77, 1.92, 7.72], [-8.13, -0.0, 9.12], [-6.77, 1.92, 10.5], [-2.71, -3.83, 11.82], [-6.77, 1.91, 13.14], [-8.13, -0.04, 14.6], [-1.41, -1.92, 15.84], [-8.13, -0.12, 17.6], [-2.71, -0.0, 6.52], [-9.48, -9.58, 7.72], [-2.71, -0.0, 9.12], [-9.48, -9.58, 10.5], [-2.71, 0.0, 11.82], [-9.48, -9.56, 13.2], [-2.72, -0.0, 14.49], [-9.5, -9.53, 15.94], [-2.77, -0.08, 17.12], [-13.55, -7.67, 6.52], [-12.19, -5.75, 7.72], [-13.55, -7.67, 9.12], [-12.19, -5.75, 10.5], [-5.42, 3.83, 11.82], [-6.78, -9.56, 13.2], [-8.14, -11.47, 14.54], [-6.76, -9.54, 15.97], [-0.07, -0.03, 17.21], [-11.31, -6.6, 29.32], [-9.53, -9.21, 29.26], [-2.24, -1.51, 29.31], [-0.15, -0.07, 28.86], [-6.86, -2.13, 28.76], [-3.23, 0.68, 28.63], [-6.45, 0.34, 28.23], [-5.99, -6.62, 28.28], [-7.33, -8.89, 28.03], [-9.16, -1.7, 27.67], [-4.36, -2.31, 28.06], [-9.89, -4.77, 27.83], [-10.59, -7.76, 27.27], [-6.93, -4.35, 27.54], [-8.13, -6.61, 27.19], [-9.44, -10.09, 27.07], [-4.77, 2.06, 27.08], [-1.96, -1.06, 26.73], [-4.44, -0.31, 26.58], [-2.74, -3.51, 26.39], [-6.55, -1.77, 26.18], [-5.06, -3.94, 25.99], [-8.61, -3.37, 25.9], [-11.5, -5.53, 25.88], [-13.23, -7.47, 25.6], [-5.82, -6.74, 25.57], [-8.44, -8.42, 25.32], [-6.1, 0.91, 25.1], [-2.93, 1.33, 25.02], [-9.12, -5.7, 25.06], [-10.92, -7.57, 24.66], [-3.95, -1.89, 24.51], [-8.79, -1.23, 24.45], [-1.57, -0.86, 24.11], [-6.67, -3.88, 23.96], [-6.38, -1.23, 23.69], [-9.36, -3.63, 23.62], [-7.35, -6.52, 23.53], [-8.68, -10.2, 23.56], [-11.7, -5.17, 23.28], [-4.78, 0.42, 23.04], [-9.41, -7.93, 22.8], [-4.55, 3.03, 22.8], [-4.25, -3.87, 22.45], [-5.31, -6.23, 21.93], [-7.24, 0.91, 22.14], [-2.5, 0.32, 22.23], [-8.04, -2.06, 21.74], [-8.81, -5.08, 21.48], [-5.22, -1.7, 21.45], [-6.4, -4.04, 21.21], [-7.43, -7.37, 21.27], [-11.08, -6.69, 21.39], [-8.23, -9.84, 21.1], [-10.8, -9.06, 21.06], [-0.75, -0.87, 20.85], [-4.66, 0.89, 20.42], [-3.02, -1.29, 20.42], [-6.79, -0.42, 19.74], [-9.6, -3.02, 19.59], [-11.38, -4.88, 19.72], [-4.06, -4.18, 19.76], [-6.65, -5.81, 18.94], [-12.37, -7.81, 19.51], [-9.32, -7.59, 19.66], [-7.01, -2.82, 19.11], [-9.33, -5.55, 18.3], [-1.95, 0.84, 19.24], [-6.76, 1.92, 18.53], [-7.98, -9.55, 18.46], [-4.42, -1.71, 18.46], [-4.04, 1.79, 18.06]], "relaxed_positions_A": [[-10.84, -7.67, 6.52], [-9.48, -5.75, 7.72], [-10.84, -7.67, 9.12], [-9.48, -5.75, 10.5], [-10.84, -7.67, 11.82], [-9.48, -5.74, 13.16], [-10.84, -7.65, 14.55], [-9.49, -5.77, 15.85], [-10.84, -7.63, 17.4], [-8.13, -7.67, 6.52], [-6.77, -5.75, 7.72], [-8.13, -7.67, 9.12], [-6.77, -5.75, 10.5], [-8.13, -7.67, 11.82], [-6.77, -5.75, 13.18], [-8.12, -7.65, 14.57], [-6.74, -5.74, 15.96], [-8.09, -7.54, 17.34], [-8.13, -3.83, 6.52], [-6.77, -1.92, 7.72], [-8.13, -3.83, 9.12], [-6.77, -1.92, 10.5], [-8.13, -3.83, 11.82], [-6.77, -1.92, 13.2], [-8.12, -3.84, 14.56], [-6.78, -1.93, 15.93], [-8.14, -3.81, 17.27], [-10.84, -3.83, 6.52], [-9.48, -1.92, 7.72], [-10.84, -3.83, 9.12], [-9.48, -1.92, 10.5], [-5.42, -7.67, 11.82], [-9.49, -1.92, 13.2], [-5.42, -7.65, 14.6], [-9.48, -1.91, 15.92], [-5.37, -7.59, 17.45], [-5.42, -3.83, 6.52], [-4.06, -1.92, 7.72], [-5.42, -3.83, 9.12], [-4.06, -1.92, 10.5], [-5.42, -3.83, 11.82], [-4.07, -1.92, 13.15], [-5.42, -3.84, 14.58], [-4.04, -1.99, 15.9], [-5.39, -3.86, 17.35], [-5.42, -0.0, 6.52], [-4.06, 1.92, 7.72], [-5.42, -0.0, 9.12], [-4.06, 1.92, 10.5], [-5.42, 0.0, 11.82], [-4.06, 1.92, 13.13], [-5.43, -0.02, 14.55], [-4.08, 1.94, 15.77], [-5.5, -0.0, 17.32], [-8.13, -0.0, 6.52], [-6.77, 1.92, 7.72], [-8.13, -0.0, 9.12], [-6.77, 1.92, 10.5], [-2.71, -3.83, 11.82], [-6.77, 1.91, 13.15], [-8.13, -0.03, 14.58], [-1.41, -1.92, 15.84], [-8.14, -0.07, 17.56], [-2.71, -0.0, 6.52], [-9.48, -9.58, 7.72], [-2.71, -0.0, 9.12], [-9.48, -9.58, 10.5], [-2.71, 0.0, 11.82], [-9.48, -9.57, 13.19], [-2.71, 0.0, 14.49], [-9.5, -9.54, 15.9], [-2.76, -0.07, 17.12], [-13.55, -7.67, 6.52], [-12.19, -5.75, 7.72], [-13.55, -7.67, 9.12], [-12.19, -5.75, 10.5], [-5.42, 3.83, 11.82], [-6.78, -9.56, 13.2], [-8.13, -11.48, 14.53], [-6.76, -9.55, 15.93], [-0.06, -0.04, 17.2], [-11.31, -6.6, 29.37], [-9.54, -9.21, 29.3], [-2.24, -1.51, 29.36], [-0.15, -0.07, 28.91], [-6.86, -2.13, 28.81], [-3.23, 0.68, 28.68], [-6.46, 0.34, 28.28], [-5.99, -6.62, 28.33], [-7.33, -8.89, 28.08], [-9.17, -1.7, 27.72], [-4.36, -2.31, 28.11], [-9.9, -4.77, 27.87], [-10.6, -7.76, 27.31], [-6.94, -4.35, 27.58], [-8.14, -6.61, 27.24], [-9.44, -10.09, 27.11], [-4.78, 2.06, 27.13], [-1.96, -1.06, 26.77], [-4.44, -0.31, 26.62], [-2.75, -3.51, 26.44], [-6.55, -1.77, 26.23], [-5.07, -3.94, 26.04], [-8.61, -3.37, 25.95], [-11.51, -5.54, 25.93], [-13.23, -7.47, 25.65], [-5.82, -6.74, 25.62], [-8.44, -8.42, 25.36], [-6.1, 0.91, 25.14], [-2.94, 1.33, 25.07], [-9.12, -5.7, 25.11], [-10.92, -7.57, 24.7], [-3.95, -1.89, 24.56], [-8.79, -1.23, 24.5], [-1.57, -0.86, 24.16], [-6.67, -3.88, 24.01], [-6.39, -1.23, 23.74], [-9.37, -3.63, 23.67], [-7.34, -6.52, 23.55], [-8.67, -10.2, 23.6], [-11.68, -5.18, 23.34], [-4.77, 0.42, 23.09], [-9.41, -7.92, 22.84], [-4.54, 3.05, 22.85], [-4.27, -3.87, 22.48], [-5.3, -6.22, 21.95], [-7.24, 0.94, 22.22], [-2.49, 0.33, 22.27], [-8.04, -2.06, 21.76], [-8.83, -5.07, 21.5], [-5.24, -1.69, 21.48], [-6.39, -4.02, 21.22], [-7.41, -7.37, 21.3], [-11.08, -6.67, 21.43], [-8.23, -9.83, 21.12], [-10.8, -9.05, 21.1], [-0.74, -0.86, 20.89], [-4.67, 0.9, 20.47], [-3.02, -1.31, 20.48], [-6.81, -0.37, 19.8], [-9.58, -3.01, 19.58], [-11.38, -4.89, 19.69], [-4.08, -4.17, 19.79], [-6.6, -5.76, 18.9], [-12.35, -7.82, 19.53], [-9.33, -7.59, 19.68], [-6.97, -2.74, 19.07], [-9.31, -5.57, 18.3], [-1.96, 0.82, 19.29], [-6.74, 1.95, 18.57], [-8.0, -9.56, 18.46], [-4.37, -1.72, 18.49], [-4.07, 1.76, 18.08]], "largest_force_eV_per_A": 0.016}, "run_times": ["structure search with the learned potential PET-MAD and D3 (153 atoms): 397 s on 16 vCPUs (AMD EPYC).", "r²SCAN+rVV10 relaxation of a slab in our DFT code, 7 runs (72 to 153 atoms): 149 to 983 s each on 16 vCPUs (AMD EPYC, Intel Xeon).", "r²SCAN+rVV10 single point of a slab in our DFT code, 7 runs (72 to 153 atoms): 65 to 447 s each on 16 vCPUs (Intel Xeon)."]}